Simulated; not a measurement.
{"formula": "La3SnO", "space_group": "C2/m", "property": "optical response and colour of a metal", "method": {"name": "r²SCAN+rVV10", "program": "dft", "known_error": "In our tests on 21 metals, its reflectance near 633 nm missed the measured one by 4 percentage points in the median, but by 19 to 28 in copper, TiN and AuAl₂, and in an earlier test by 38 in VN."}, "notes": ["The spectrum is that of independent particles, without local fields or spin–orbit coupling. The free electrons' damping isn't calculated, but taken as 0.1 eV. The transitions between bands are smeared by 0.1 eV, and their lifetimes, which would smooth peaks and dips, are left out.", "A reflectance is a flat surface's at normal incidence, and the colour is that of its mirror reflection in daylight. They and ε are means over polarisations. The film is free-standing and has that mean ε, and the sunlight is AM1.5G. The sphere is far smaller than the wavelength, and a value for a range is a mean over photon energy.", "r²SCAN+rVV10 misplaces the f levels of La, so the transitions from or to them are unreliable.", "The lowest plasmon is taken as the first energy at which ε₁ rises through zero with an ε₂ under 2, or under 5 if that zero is sharp. The strongest peak of energy loss can lie far higher. Over 8 eV ε₁ often grazes zero, so the plasmon can be many eV wide, and another zero could have counted. Its energy hasn't been tested against measurement."], "structure": {"cell": {"a": 12.782, "b": 5.12, "c": 9.049, "beta": 110.89}, "sites": [["La", "2a", 0, 0, 0], ["La", "2c", 0, 0, 0.5], ["La", "4i", 0.2833, 0, 0.3856], ["La", "4i", 0.2798, 0, 0.893], ["Sn", "4i", 0.4923, 0, 0.7453], ["O", "4i", 0.2, 0, 0.0962]], "relaxed_in": "r²SCAN+rVV10", "starting_structure": "a calculated one from the Alexandria database"}, "values": {"unscreened_plasma_energy_of_free_electrons_eV": 2.7, "least_unscreened_plasma_energy_over_polarisations_eV": 2.47, "polarisation_of_plasmon_and_onset": "in the direction in which the crystal conducts best", "lowest_plasmon_eV": 8.19, "interband_onset_eV": null, "reflectance_percent": {"450 nm": 45, "550 nm": 47, "633 nm": 48, "650 nm": 49}, "permittivity_at_633_nm": {"ε1": 0.34, "ε2": 15}, "interband_ε2": {"0.5 eV": 47, "0.75 eV": 30, "1 eV": 24, "1.25 eV": 20, "1.5 eV": 20, "2 eV": 14, "3 eV": 11, "5 eV": 6.2}, "colour_CIELAB": {"L*": 74, "a*": -1, "b*": 2, "C*": 2}, "sunlight_absorbed_by_an_opaque_piece_percent": 48, "daylight_through_a_10_nm_film_percent": 31, "width_of_hyperbolic_range_eV": 0.0, "absorption_of_a_small_sphere_in_water_um2_per_um3": {"400 to 700 nm": 20, "700 to 1350 nm": 6.7}, "mean_interband_ε2_from_800_to_2500_nm": 26}, "ground_state": {"method": "r²SCAN+rVV10", "program": "dft", "energy_above_hull_meV_per_atom": 67, "magnetic_order": "none"}, "notes_on_the_results": {"notes": ["The free electrons' plasma energy is 2.70 eV (3.0 along b, 2.6 at 9° from c and 2.5 nearly perpendicular to the bc plane). The plasmon is given for light polarised in the direction in which the crystal conducts best. That polarisation's ε₁ first rises through zero at 1.99 eV, but with an ε₂ of 14 that is too damped to count as a plasmon. The lowest zero that is sharp, or has little loss, is the plasmon at 8.19 eV.", "For light polarised in the direction in which the crystal conducts best, the ε₂ of the transitions between bands is already over 1 at 0.3 eV, the lowest energy that is looked at, so no onset is given. A clear window, in which it stays under 1 just above the plasmon, is looked for only where the plasmon lies under 5 eV.", "At 633 nm, by axis, ε is −0.28 + 14i along b, 0.16 + 15i at 7° from a and 1.1 + 15i nearly perpendicular to the ab plane.", "The absorption of a small sphere of it in water has no strong, clear peak between 0.5 and 5 eV, but rises to 72 μm² per μm³ by 5 eV. The sphere's plasmon needs ε₁ near −3.5 and a small ε₂.", "From 0.98 eV to 1.99 eV, ε₁ is negative for one polarisation and positive for another, and that is the widest of several such stretches. But to count as hyperbolic it has to be larger in size than ε₂ in both, and no such range is 0.05 eV wide. Within that stretch it comes nearest at 1.16 eV, where ε is −4.4 + 27i along b and 4.3 + 17i at 8° from c.", "The remaining notes are on the crystal's structure and ground state.", "The crystal lies 67 meV per atom above another structure of this formula, one from Alexandria in space group Pm-3m."]}, "run_times": {"this_property": ["r²SCAN+rVV10 single point with independent-particle optics (10 atoms, 240 k-points, 203 bands, k·p interpolation between the k-points): 65 s on 16 vCPUs (AMD EPYC)."]}}